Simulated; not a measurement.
{"formula": "AcMgOsO6", "space_group": "P312", "property": "a calculation that gave no result", "of": {"calculation": "magnetocrystalline anisotropy", "settings": {"functional": "r2SCAN", "self-consistent": false}}, "method": {"name": "magnetocrystalline anisotropy, for the crystal as relaxed in r²SCAN", "program": "dft"}, "notes": ["The remaining notes are on the crystal's structure and ground state.", "The magnetic orders were compared without spin–orbit coupling, which is strong on Os, and can change which is lowest.", "r²SCAN can choose the wrong magnetic order, or give one to a crystal that really has none."], "caution": "The crystal's structure or ground state is in some doubt; see the notes after the results.", "structure": {"cell": {"a": 5.234, "c": 5.278}, "sites": [["Mg", "1a", 0, 0, 0], ["Ac", "1d", "1/3", "2/3", 0.5], ["Os", "1e", "2/3", "1/3", 0], ["O", "6l", 0.357, 0.0562, 0.7961]], "relaxed_in": "r²SCAN", "starting_structure": "a calculated one from the Alexandria database"}, "ground_state": {"method": "r²SCAN", "program": "dft", "energy_above_hull_meV_per_atom": 9, "magnetic_order": "antiferromagnetic", "kind_of_order_is_decided_in_this_method": false}, "notes_on_the_results": {"notes": ["The anisotropy is not settled, since the spins' response to spin–orbit coupling could not be solved in second variation. Self-consistent runs, which don't need that response, weren't made.", "The remaining notes are on the crystal's structure and ground state.", "The magnetic order is undecided, since the lowest states are too close to rank with confidence.", "The Os ions lie on a symmetry axis and, by a rough count from the net moment, may have their d level partly filled. Uniform strains that split it led to no clearly lower state, but no run started from a Jahn–Teller distortion that alternates from ion to ion. So r²SCAN could have missed a gap that needs such a distortion, or an order of the orbitals or charges.", "Without a U, the gap in r²SCAN of a compound with moments on an open d shell can be several times too narrow."]}, "run_times": {"this_calculation": ["r²SCAN single point with force-theorem magnetic anisotropy, stopped by an error (18 atoms, 196 k-points, spin-polarised): 1.7 min on 16 vCPUs (Intel Xeon).", "r²SCAN single point (18 atoms, 196 k-points, spin-polarised): 33 s on 16 vCPUs (Intel Xeon).", "pymatgen, Ewald sums of magnetic dipoles: 1 s on 4 vCPUs (Intel Xeon).", "Together these used 37 vCPU-minutes."]}}